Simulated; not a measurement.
{"formula": "AgNbO3", "space_group": "Pbcm", "property": "orbital make-up of the electronic states", "method": {"name": "r²SCAN, with Löwdin's projections of the states", "program": "our DFT code", "known_error": "In our tests on 61 crystals, our DFT code and VASP agreed within 0.05 eV on a centre and 1 point on a share nine times in ten, but another choice of orbitals often changes a share by 10 to 60% of itself, and typically moves a centre by 0.1 eV, or by 0.3 for an early metal's d and 0.7 for a metal's p."}, "notes": ["Our DFT code projects the states on free atoms' orbitals, made orthogonal by Löwdin's method, and our own script averages over energy, so counts and shares are approximate.", "A shell's centre is the mean energy of the middle 80% of its filled states, over all its element's atoms, and its marks are the means around their 10% and 90% points. Its count includes its share of the bonds, so a formally empty shell has one too.", "What a shell has below the lowest energy that is counted, as in the 2s bands of N, O and F, is left out, so its count can be short.", "Energies are from the valence-band top, and states are counted down to −12 eV. A shell may have gaps between its marks, so its centre is a mean and needn't be a level. Weight in a distant band can pull a mark far out, and the centre too.", "The shares of the highest filled and the lowest empty state are means over any states that are degenerate with them. Those within 0.3 eV can differ, since a flatter band nearby can outweigh that state.", "The rest of the states lies in shells that aren't named, such as most elements' outer s, or in no orbital, as between the atoms. Most metals' empty p shells aren't projected on, so their neighbours' counts and shares take in part of that weight.", "The remaining notes are on the crystal's structure and ground state.", "A real form can lie above another if it is made at high pressure or temperature. DFT can also misrank two forms, as r²SCAN puts rutile above anatase, and hcp Co above bcc.", "r²SCAN puts Cu's and Ag's filled d levels too high, so such a compound's gap is typically 0.8 to 1.5 eV too narrow, and can close."], "values": {"filled_shells": {"Ag 4d": {"electrons_per_atom": 9.9, "centre_eV": -1.28, "lower_mark_eV": -3.2, "upper_mark_eV": -0.3}, "Nb 4d": {"electrons_per_atom": 2.6, "centre_eV": -4.46, "lower_mark_eV": -5.7, "upper_mark_eV": -1.8}, "O 2p": {"electrons_per_atom": 4.9, "centre_eV": -3.11, "lower_mark_eV": -5.3, "upper_mark_eV": -0.6}}, "shares_within_0.3_eV_of_the_valence_band_top_percent": {"Ag 4d": 54, "O 2p": 43, "Nb 4d": 2, "the rest": 1}, "shares_within_0.3_eV_of_the_conduction_band_bottom_percent": {"Nb 4d": 87, "O 2p": 9, "Ag 4d": 2, "the rest": 2}, "shares_of_the_highest_filled_state_percent": {"Ag 4d": 55, "O 2p": 43, "Nb 4d": 1, "the rest": 1}, "shares_of_the_lowest_empty_state_percent": {"Nb 4d": 91, "O 2p": 6, "Ag 4d": 1, "the rest": 2}}, "structure": {"cell": {"a": 5.575, "b": 5.639, "c": 15.578}, "sites": [["Ag", "4c", 0.2415, 0.25, 0], ["Ag", "4d", 0.2376, 0.2201, 0.25], ["Nb", "8e", 0.2565, 0.7183, 0.125], ["O", "4c", 0.8088, 0.25, 0], ["O", "4d", 0.3053, 0.7715, 0.25], ["O", "8e", 0.0414, 0.0339, 0.6398], ["O", "8e", 0.461, 0.0413, 0.1102]], "relaxed_in": "r²SCAN", "starting_structure": "a calculated one from the Materials Project"}, "ground_state": {"method": "r²SCAN", "program": "our DFT code", "energy_above_hull_meV_per_atom": 15, "magnetic_order": "none"}, "notes_on_the_results": {"notes": ["The remaining notes are on the crystal's structure and ground state.", "The crystal's relaxation began in space group Pmc2_1 with 40 atoms in the primitive cell, and ended within 0.03 Å of the higher symmetry of space group Pbcm.", "The crystal lies 15 meV per atom above another structure of this formula, one built by analogy in space group C2/m."]}, "run_times": {"this_property": ["Our DFT code, r²SCAN single point with density of states (40 atoms, 75 k-points, 400-point k-mesh for the density of states): 3.4 min on 16 vCPUs (AMD EPYC)."]}}